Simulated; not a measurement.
{"formula": "Y2Cr3O12", "space_group": "Fddd", "property": "large polarons", "method": {"name": "r²SCAN, by Fröhlich's model and Feynman's solution of it, from the band masses, the Born charges and the vibrations at Γ", "program": "dft", "known_error": "In our tests on six simple semiconductors and halides, the electrons' coupling lay within 20% of the value that follows from measurements in five (listed by Devreese, arXiv:cond-mat/0004497) and was half of it in CuCl (whose measured phonon we took from memory), and holes, edges of d or f bands and compounds of Pb, Bi or Po weren't tested."}, "notes": ["Masses are in electron masses, at the polar phonons' energy from each band edge, and α is the Fröhlich coupling. The model leaves out short-range forces, which can trap a carrier whatever its α.", "The remaining notes are on the crystal's structure and ground state.", "The gap in r²SCAN is typically 20 to 30% too narrow, by our tests."], "caution": "Some of these results are doubtful; see the notes after them.", "values": {"electron_frohlich_coupling": 3.09, "electron_polaron_binding_meV": 177, "electron_polaron_mass_m_e": 2.7, "hole_frohlich_coupling": 7.01, "hole_polaron_binding_meV": null, "hole_polaron_mass_m_e": null, "mean_longitudinal_polar_phonon_meV": 55}, "structure": {"origin_choice": 2, "cell": {"a": 6.214, "b": 10.085, "c": 30.185}, "sites": [["Y", "16g", 0.125, 0.125, 0.2949], ["Cr", "8a", 0.125, 0.125, 0.125], ["Cr", "16g", 0.125, 0.125, 0.4607], ["O", "32h", 0.0246, 0.2808, 0.3434], ["O", "32h", 0.0349, 0.2867, 0.6807], ["O", "32h", 0.0451, 0.2837, 0.0092]], "relaxed_in": "r²SCAN", "starting_structure": "a calculated one from the Materials Project"}, "ground_state": {"method": "r²SCAN", "program": "dft", "energy_above_hull_meV_per_atom": 13, "magnetic_order": "none"}, "notes_on_the_results": {"notes": ["ε∞ is 3.74 and ε₀ is 9.66, and 1/ε∞ − 1/ε₀, as a mean over directions, is 0.163. The longitudinal polar modes that screen most lie between 28 and 128 meV. One mean stands for them only roughly.", "Electrons, at Γ: the conductivity mass is 1.4, and α uses ⟨√m⟩² = 1.3. Summed over the polar modes, α is 3.09, and with a mean phonon of 55 meV the length √(ħ/2mω) is 7.3 Å. The polaron is bound by 177 meV, and its mass is 2.7.", "Holes, at Γ: the conductivity mass is 9.0, and α uses ⟨√m⟩² = 6.7. Summed over the polar modes, α is 7.01, and with a mean phonon of 55 meV the length √(ħ/2mω) is 3.2 Å. The polaron is bound by 446 meV, and its mass is 140. The polaron's binding and mass count as no value, since so strongly coupled a carrier may well trap itself and hop, which a large polaron's model doesn't describe.", "Each band within 0.12 eV of an edge is calculated out to 0.4 Å⁻¹ from it, and interpolated smoothly between the calculated directions. The conductivity mass is from the carriers' mean squared speed in those bands, by Boltzmann's weights. Their kT is set to two fifths of the phonons' energy, so that a parabolic band's current would be carried at that energy.", "For the coupling and the range of masses, a band is taken as a parabola in each direction, which understates α and the polaron's mass where it flattens further out. Where it doesn't reach the phonons' energy, the parabola is fitted where it comes nearest to that, and is rough. In the coupling, a split-off band counts by its Boltzmann factor at 300 K, or is left out if it's over 0.04 eV away and flat in some direction. A polaron's mass is the conductivity mass times the factor that Feynman's whole solution gives for the ellipsoid that best fits its band.", "The remaining notes are on the crystal's structure and ground state.", "The crystal lies 13 meV per atom above another structure of this formula, one built by analogy with a form of Y₂Mo₃O₁₂, in space group Pba2."]}, "run_times": {"this_property": ["r²SCAN DFPT Γ-point phonons, permittivity and Born charges with their ground state (34 atoms, 35 k-points, further k-points of its own for the field's response): 3.0 min on 16 vCPUs (Intel Xeon).", "r²SCAN single point with band energies (34 atoms, 24 k-points, bands at 56 k-points): 11 s on 16 vCPUs (AMD EPYC).", "Together these used 52 vCPU-minutes."]}}